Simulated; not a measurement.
{"formula": "CaLa2TiO6", "space_group": "P2_1/c", "property": "large polarons", "method": {"name": "r²SCAN, by Fröhlich's model and Feynman's solution of it, from the band masses, the Born charges and the vibrations at Γ", "program": "dft", "known_error": "In our tests on six simple semiconductors and halides, the electrons' coupling lay within 20% of the value that follows from measurements in five (listed by Devreese, arXiv:cond-mat/0004497) and was half of it in CuCl (whose measured phonon we took from memory), and holes, edges of d or f bands and compounds of Pb, Bi or Po weren't tested."}, "notes": ["Masses are in electron masses, at the polar phonons' energy from each band edge, and α is the Fröhlich coupling. The model leaves out short-range forces, which can trap a carrier whatever its α.", "Here k is in the reciprocal vectors of the cell that is given.", "The remaining notes are on the crystal's structure and ground state.", "In a wide-gap oxide of Ti, V, Nb, Ta, Mo or W, the gap in r²SCAN is typically 0 to 15% below the measured edge of absorption, by our tests."], "structure": {"cell": {"a": 5.677, "b": 5.876, "c": 9.906, "beta": 124.73}, "sites": [["Ca", "2a", 0, 0, 0], ["La", "4e", 0.2616, 0.0514, 0.7481], ["Ti", "2d", 0.5, 0, 0.5], ["O", "4e", 0.164, 0.0421, 0.2707], ["O", "4e", 0.2713, 0.6818, 0.0517], ["O", "4e", 0.3837, 0.2202, 0.0619]], "relaxed_in": "r²SCAN", "starting_structure": "a calculated one from the Alexandria database"}, "values": {"electron_frohlich_coupling": 3.82, "electron_polaron_binding_meV": 277, "electron_polaron_mass_m_e": 6.1, "hole_frohlich_coupling": null, "hole_polaron_binding_meV": null, "hole_polaron_mass_m_e": null, "mean_longitudinal_polar_phonon_meV": 69}, "ground_state": {"method": "r²SCAN", "program": "dft", "energy_above_hull_meV_per_atom": 6, "magnetic_order": "none"}, "notes_on_the_results": {"notes": ["ε∞ is 4.70 and ε₀ is 33.9, and 1/ε∞ − 1/ε₀, as a mean over directions, is 0.183. The longitudinal polar modes that screen most lie between 36 and 81 meV.", "Electrons, at Γ: the conductivity mass is 2.5, and α uses ⟨√m⟩² = 2.1. Summed over the polar modes, α is 3.82, and with a mean phonon of 68 meV the length √(ħ/2mω) is 5.1 Å. The polaron is bound by 277 meV, and its mass is 6.1. So heavy a carrier, with so short a length, may really be a small polaron, which this model doesn't describe. Another valley at the zone-boundary point k = (0.5, 0.5, −0.5), 0.10 eV further from the gap, is left out.", "Holes, at a point near k = (0.06, 0.42, −0.28): the conductivity mass is 4.4, and α uses ⟨√m⟩² = 5.5. Summed over the polar modes, α is 6.15, and with a mean phonon of 69 meV the length √(ħ/2mω) is 3.2 Å. The polaron is bound by 474 meV, and its mass is 43. With the band's anisotropy, the coupling adds to the polaron's mass, to first order, as α = 7.24 would in a round band. By direction and band, the masses run from about 2.5 to 20 or more, so one mass stands for them only roughly. The polaron's binding and mass are unsure, since so strongly coupled a carrier may well trap itself and hop, which a large polaron's model doesn't describe. Many carriers would lie further from the edge than the band was followed, so the conductivity mass and the polaron's mass are rough. None of these numbers for the holes counts as a value, since in r²SCAN another valley at a point near k = (0.26, 0.04, −0.26), or a flat stretch of the band, lies within 0.05 eV of their edge, and the model leaves that out.", "Each band within 0.12 eV of an edge is calculated out to 0.4 Å⁻¹ from it, and interpolated smoothly between the calculated directions. The conductivity mass is from the carriers' mean squared speed in those bands, by Boltzmann's weights. Their kT is set to two fifths of the phonons' energy, so that a parabolic band's current would be carried at that energy.", "For the coupling and the range of masses, a band is taken as a parabola in each direction, which understates α and the polaron's mass where it flattens further out. Where it doesn't reach the phonons' energy, the parabola is fitted where it comes nearest to that, and is rough. In the coupling, a split-off band counts by its Boltzmann factor at 300 K, or is left out if it's over 0.04 eV away and flat in some direction. A polaron's mass is the conductivity mass times the factor that Feynman's whole solution gives for the ellipsoid that best fits its band."]}, "run_times": {"this_property": ["r²SCAN DFPT Γ-point phonons, permittivity and Born charges with their ground state (20 atoms, 36 k-points, further k-points of its own for the field's response): 42 s on 16 vCPUs (AMD EPYC).", "r²SCAN single point with band energies, 2 runs (20 atoms, 36 k-points): 19 s (bands at 105 k-points) and 24 s (bands at 393 k-points) on 16 vCPUs (AMD EPYC).", "r²SCAN single point with band energies, 6 runs (20 atoms, 36 k-points): from 9 s (bands at 1 k-point) to 16 s (bands at 20 k-points) on 4 vCPUs (AMD EPYC), summing to 76 s.", "Together these used 28 vCPU-minutes."]}}